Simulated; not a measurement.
{"formula": "CaPbMnCl6", "space_group": "P-31c", "property": "lattice thermal conductivity", "of": {"temperature_K": 600}, "method": {"name": "the phonons' Boltzmann equation with three-phonon, four-phonon and isotope scattering but none by spins, and wave-like tunnelling between branches, on forces from r²SCAN+U+rVV10", "program": "The DFT code, phono3py 4.13 and FourPhonon 1.3, with our own scripts for the force constants", "known_error": "In our tests near 300 K, some in PBEsol, crystals that were too anharmonic for this method or had imaginary modes came out at 0.3 to 4 times the measured value."}, "notes": ["The crystal is taken as perfectly ordered, and any mixing of its elements on one kind of site, as in a solid solution, would usually lower the conductivity, and greatly if their masses differ widely.", "The forces are those of the antiferromagnetic state that was calculated, at 0 K. Heat that the spins carry is left out, and so is their scattering of phonons. That scattering would lower the lattice's part, above all where the spins are disordered. In our test at 300 K, MnF₂, MnO and MnTe, and NiO and Fe₂O₃ with a U, came out at 0.7 to 1.4 times their measured conductivities, but Cr₂O₃ at 3.4 times.", "Wavevectors q are in the reciprocal axes of the conventional cell.", "The vibrations are calculated without spin–orbit coupling, which can shift them with such heavy atoms.", "The remaining notes are on the crystal's structure and ground state.", "In our tests on five chlorides and bromides, the gap in r²SCAN with a U was up to 1.5 eV too narrow.", "With spin–orbit coupling a gap in r²SCAN+U+rVV10 is usually too narrow, so it needn't be nearer the real one than the gap without.", "r²SCAN+U+rVV10 can choose the wrong magnetic order, or give one to a crystal that really has none."], "caution": "Some of these results are doubtful; see the notes after them.", "values": {"conductivity_W_per_m_K": null}, "structure": {"cell": {"a": 6.768, "c": 12.244}, "sites": [["Ca", "2c", "1/3", "2/3", 0.25], ["Pb", "2b", 0, 0, 0], ["Mn", "2d", "2/3", "1/3", 0.25], ["Cl", "12i", 0.0201, 0.3663, 0.6305]], "relaxed_in": "r²SCAN+U+rVV10 (U = 1.7 eV on Mn)", "starting_structure": "a calculated one from the Alexandria database"}, "ground_state": {"method": "r²SCAN+U+rVV10", "program": "dft", "energy_above_hull_meV_per_atom": 30, "magnetic_order": "antiferromagnetic"}, "notes_on_the_results": {"notes": ["The conductivity isn't settled, since in displacements as large as thermal motion's at 600 K the cubic forces are 39.5% of the harmonic ones, and we trust force constants of the lattice at rest only up to 30%. The fitted force constants give no imaginary phonon.", "Its phonons' widths are on average 16.5% of their frequencies, counting none as over 100%, where we trust this perturbation theory only up to 8%. The solution itself came to 0.59 W/(m K), as a mean over directions. That and the figures below may be far off, and count as no values. In our tests, crystals that were too anharmonic mostly came out at 0.4 to 0.9 times their measured conductivities, but CuI at 4 times. The force constants were fitted to the forces in 78 randomly displaced supercells, with Born charges found by perturbation theory with PBEsol+U, on the crystal as relaxed in that, with a U of 3.9 eV on Mn.", "By direction, the solution came to 0.60 W/(m K) in the plane of a and b, and 0.56 along c.", "The heat capacity is 1.52 MJ/(m³ K). In displacements as large as classical thermal motion's, the cubic forces are 39% of the harmonic ones. The strongest bonds set that figure, which says little of a loosely held atom. Over all the modes, most of which carry little heat, the phonons' widths are on average 16.5% of their frequencies. Four-phonon collisions make 32% of the scattering of those that carry the heat.", "Half of the heat is carried by phonons below 28 cm⁻¹, and nine tenths below 147, in a spectrum that reaches 295. Half is carried by free paths of over 3.7 nm, in modes that hold 0.97% of the heat capacity. Half is carried by phonons that are faster than 1.6 km/s, and half by those that live longer than 2.2 ps. These medians follow whichever modes still carry the heat, so more scattering can raise them.", "By frequency, in steps of 25 cm⁻¹ from zero, the shares of the heat are 41, 32, 7, 4, 3, 3, 2, 2 and 2%, with 4% above 225. By branch, counted from the lowest at each wavevector, the first 6 carry 20, 29, 13, 3, 3 and 2%, and the other 48 together 30%.", "These are the 8 modes with the largest shares of the heat on this mesh of 405 wavevectors, each with its number of equivalent wavevectors, its frequency, speed and lifetime, and their joint share: branch 2 at q = (1/9, 0, 1/5), ×12, 16 cm⁻¹, 2.4 km/s, 7.7 ps, 7.4%; branch 2 at q = (1/9, 0, 0), ×6, 15 cm⁻¹, 2.2 km/s, 10 ps, 4.9%; branch 3 at q = (1/9, 0, 0), ×6, 25 cm⁻¹, 3.7 km/s, 3.4 ps, 4.8%; branch 1 at q = (1/9, 0, 1/5), ×12, 13 cm⁻¹, 1.8 km/s, 8.1 ps, 4.5%; branch 2 at q = (1/9, 0, 2/5), ×12, 26 cm⁻¹, 2.3 km/s, 4.1 ps, 3.0%; branch 1 at q = (1/9, 0, 0), ×6, 10 cm⁻¹, 1.4 km/s, 11 ps, 2.4%; branch 2 at q = (1/9, 1/9, 0), ×6, 20 cm⁻¹, 1.9 km/s, 8.6 ps, 2.2%; branch 1 at q = (1/9, 0, 2/5), ×12, 19 cm⁻¹, 1.6 km/s, 5.6 ps, 2.0%. The modes nearest Γ also stand for the longer waves that the mesh misses, so their shares, and those of the lowest frequencies, depend on the mesh. The four-phonon rates are sampled at random, so the lifetime and share of a mode that is scattered mostly that way can be far off.", "It would be 21% higher without four-phonon scattering, the same with one isotope of each element, and the same by relaxation times, which treat every collision as resisting the flow. Tunnelling between modes gives 61% of it, or 0.36 W/(m K), which is left out of the shares of the heat above. Our own correction for the longest sound waves, which phono3py's mesh samples poorly, gives 5% of the conductivity. In grains of 100 nm, whose walls scatter every phonon, it is 0.57 W/(m K), or 97% as much. That includes 0.36 W/(m K) of tunnelling, which was calculated again with the walls' scattering added to the modes' widths. Of the heat in those grains, tunnelling aside, half is carried below 30 cm⁻¹ and nine tenths below 156, and the lowest three branches carry 59%. With tunnelling, the conductivity within such a grain is 0.58 W/(m K) along a, 0.58 along b and 0.54 along c. Tunnelling isn't calculated again for the mean values without four-phonon scattering and with one isotope of each element, but is held at 0.36 W/(m K).", "By the fitted force constants, the lowest optical mode at Γ is 27 cm⁻¹, with 67% of its kinetic energy on Cl and 29% on Pb; and the lowest mode of the waves that double the cell, at M, is 20 cm⁻¹, moving the atoms mostly perpendicular to c, with 55% of its kinetic energy on Pb, 31% on Cl and 11% on Ca. Under 40 cm⁻¹ the fit can be off by tens of cm⁻¹, and can hide a weak instability. A mode can be low because its atoms are heavy, so these shares needn't show which atom is held most loosely.", "At 600 K its phonons are strongly damped. Heat then also shifts their frequencies, which is left out, and can change the value by a third or more.", "A separate calculation of its harmonic spectrum, by frozen waves, found no imaginary mode at its own wavevectors."]}, "run_times": {"this_property": ["Drawing of randomly displaced supercells: 1 s on 4 vCPUs (AMD EPYC).", "r²SCAN+U+rVV10 single point, 82 runs (spin-polarised): from 5 s (54 atoms, 1 k-point) to 61 s (72 atoms, 2 k-points) on 16 vCPUs, summing to 34 min.", "PBEsol+U single point, 2 runs (18 atoms, spin-polarised): 18 s (32 k-points) and 48 s (108 k-points) on 4 vCPUs (Intel Xeon).", "PBEsol+U relaxation (18 atoms, 32 k-points, spin-polarised, 5 steps): 17 s on 16 vCPUs (Intel Xeon).", "PBEsol+U single point with band energies, 2 runs (18 atoms, 108 k-points, spin-polarised): 20 s (bands at 13 k-points) and 26 s (bands at 25 k-points) on 16 vCPUs (Intel Xeon).", "PBEsol+U DFPT permittivity and Born charges with their ground state (18 atoms, 32 k-points, further k-points of its own for the field's response, spin-polarised): 21 s on 16 vCPUs (AMD EPYC).", "phono3py and FourPhonon, phonon Boltzmann transport with three-phonon scattering and randomly sampled four-phonon processes, after a fit of force constants to given forces (18 atoms, 405 three-phonon q-points): 3.2 min on 16 vCPUs (AMD EPYC).", "Together these used 10 vCPU-hours."]}}